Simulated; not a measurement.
{"formula": "LaNi2Ge2", "space_group": "I4/mmm", "property": "surface energy and work function", "of": {"face": "(1 0 1)", "termination": "half a plane of La, with Ni at 0.96 Å beneath it as cut"}, "method": {"name": "r²SCAN on a slab", "program": "dft", "known_error": "In our r²SCAN tests, work functions were 0.2 eV too low on average and up to 0.7 (37 faces of 16 crystals), and five elements' mean surface energies within 21% of measurement; compounds' are untested."}, "notes": ["The slab has no spin, so any moment that Ni would take up at the face is left out.", "The surface stress is rough: in our test on one face of a metal, it went from 0.8 to 1.9 N/m with the mesh and the thickness.", "The cut leaves half of one plane on each side, and a face that ends in a whole plane can have very different values.", "The cut breaks 17.8 La–Ge (3.25 Å), 17.8 La–Ni (3.24 Å) and 8.9 Ni–Ge (2.37 Å) bonds per nm², for the two new faces together.", "The slab is bare and stoichiometric. A learned potential (PET-OMat) chose its cut and starting positions, from which r²SCAN relaxed it. A reconstruction may have been missed, and no other thickness was tried."], "values": {"surface_energy_J_per_m2": 1.38, "work_function_eV": 3.04, "tensile_surface_stress_averaged_over_directions_N_per_m": 0.7, "outer_atoms_move_out_from_slab_middle_A": {"La": -0.27}}, "structure": {"cell": {"a": 4.18, "c": 9.919}, "sites": [["La", "2a", 0, 0, 0], ["Ni", "4d", 0, 0.5, 0.25], ["Ge", "4e", 0, 0, 0.3637]], "relaxed_in": "r²SCAN", "starting_structure": "a calculated one from the Materials Project", "slab": {"atoms": 40, "thickness_A": 15.4, "surface_cell": {"a": 4.18, "b": 10.76, "gamma": 90.0}}}, "ground_state": {"method": "r²SCAN", "program": "dft", "energy_above_hull_meV_per_atom": 0, "magnetic_order": "none"}, "notes_on_the_results": {"notes": ["Another cut of this face gives 1.28 J/m²."]}, "run_times": {"this_property": ["The learned potential PET-OMat, first guess at the structure, which DFT may not use (5 atoms): 9 s on 4 vCPUs (Intel Xeon).", "The learned potential PET-OMat, screening and relaxations of candidate slabs, 3 runs (at most 112 atoms): from 46 s (1 face) to 3.3 min (12 faces) on 16 vCPUs, summing to 4.9 min.", "r²SCAN relaxation in a fixed cell, 5 runs (cell with vacuum): from 20 s (15 atoms, 81 k-points, 5 steps) to 1.8 min (40 atoms, 36 k-points, 8 steps) on 16 vCPUs (AMD EPYC), summing to 4.7 min.", "r²SCAN single point, 6 runs: from 29 s (10 atoms, 1,326 k-points) to 90 s (40 atoms, 78 k-points, cell with vacuum) on 16 vCPUs (AMD EPYC), summing to 5.4 min.", "r²SCAN single point, 4 runs: from 42 s (5 atoms, 2,366 k-points) to 72 s (5 atoms, 2,275 k-points) on 4 vCPUs (AMD EPYC), summing to 3.6 min.", "Together these used 4.2 vCPU-hours.", "These runs were for 5 cuts of its faces together."]}}